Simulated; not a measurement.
{"material": "amorphous AlHoO₃ on monolayer MoSe₂", "family": "amorphous insulators on monolayer channels", "design": {"channel": "MoSe2", "host": "Al", "guest": "Ho", "share": 0.5, "nitrogen": 0}, "what": "one periodic stack of amorphous AlHoO₃ and monolayer MoSe₂, with two interfaces", "formula": "Al26Ho26Mo12H8O82Se24", "method": "A stack is periodic, with one perfect trigonal prismatic sheet of 12 formula units between the two faces of a film of the insulator. The film was melted and quenched alone by the learned potential PET-MAD, with every mass set to 25 u, and four hydrogens on each face, which extra anions balance (two H₂O in an oxide). Restraints kept it within 21 Å, the anions apart, and each hydrogen on an anion near its face. That potential, with D3's dispersion, laid the sheet on the film and set the stack's height. Then r²SCAN+rVV10 relaxed its atoms for up to about eight steps at Γ, and r²SCAN at one other k-point lined up the sheet and the film's middle by the potentials at their atoms. The insulator's edges are medians over 6 cells of the glass alone, which PET-MAD quenched and r²SCAN relaxed. They are from PBE0 with 1/ε∞ of exact exchange, in one snapshot of PET-MAD's zero-point and 300 K vibrations. The sheet is cut from the 2H crystal, as r²SCAN+rVV10 relaxes that. Its edges are the free sheet's in HSE06, each moved as spin–orbit coupling moves r²SCAN's. The code is our DFT code, but for the crystal, the spin–orbit shifts and the glass's ε∞, which are VASP's.", "check_against_measurements": {"summary": "This method failed its check, against 20 barriers for holes by photoemission on MoS₂ and WS₂ of one or more layers. A change of insulator was 1.31 eV off (root mean square), where 0.5 was allowed and predicting no change gives 1.28. The values were 1.0 eV off, and the worst, one each of TiO₂ and ZnO, 2.5 eV. Three changes of channel on silica were 0.95 eV off, against 0.57. Six conduction edges by internal photoemission were from 0.4 eV too low to 1.4 eV too high. These figures are from before hydrogen was tethered to the anions in the melt. The channel's gap, which the barrier for electrons subtracts, is unchecked, as are the density, the permittivity and the bonds.", "properties": {}}, "known_limit": "Where our DFT code holds a lanthanide's 4f shell in the core, it uses pslibrary's PAW files with an added f projector. That projector was set by agreement with VASP, so a repeat in VASP isn't wholly independent.", "caveats": ["The barriers rest on the dipoles of the film's faces, which the potential and the assumed amount of hydrogen set, and the standard errors leave that out. The potential feels no long-range field, and nothing keeps a film unpolarised. So a stack's barriers are for the film's middle, between faces whose own can differ by 2 eV. An insulator that is grown on a sheet may meet it quite differently, and its screening of the sheet's gap isn't included.", "A stack has a gap if r²SCAN gives it over 0.3 eV at its one k-point. The others are averaged in, and the mean is unsound if they are the majority.", "The learned potential treated Ho as Y. DFT has Ho with its 4f shell in the core, so the edges leave out any 4f levels.", "By our own rule, a cell is partly crystallised if its cations' strongest Bragg peak is over half a perfect crystal's. Glassy ones have 0.15 to 0.4 of it, and some lie between.", "The hybrid's gaps of these glasses can miss those of real films by about 2 eV either way. Silica's is 9.9 eV against a measured 8.9 (Afanas'ev and Stesmans, 2000).", "The quick quench leaves defects in some films, such as molecules of water, or silicon with under four anions."], "this_stack": {"electron_barrier_ev": 1.848, "hole_barrier_ev": 2.723, "r2scan_gap_at_one_k_point_ev": 1.976}, "mean_of_all_stacks": {"electron_barrier_ev": 2.494, "hole_barrier_ev": 2.077, "percent_with_a_gap": 100.0}, "partly_crystallised": false, "strongest_bragg_peak_of_the_cations": 0.256, "closest_pair_across_without_hydrogen": {"atoms": "Se–O", "angstrom": 2.81}, "hydrogens_on_no_anion": 0, "oxygens_with_two_or_more_hydrogens": 0, "quench_ps": 14.1, "structure_from_learned_potential": {"lattice_angstrom": [[11.46, 0.0, 0.0], [-5.73, 9.924, 0.0], [0.0, 0.0, 26.163]], "sites_fractional": [["Mo", 0.1453, 0.6647, 0.0707], ["Se", 0.8096, 0.3295, 0.0087], ["Se", 0.8132, 0.3281, 0.1355], ["Mo", 0.3119, 0.9955, 0.0724], ["Se", 0.9754, 0.6603, 0.0088], ["Se", 0.9796, 0.6629, 0.1354], ["Mo", 0.1444, 0.1612, 0.0718], ["Se", 0.8105, 0.8255, 0.0085], ["Se", 0.8125, 0.8307, 0.135], ["Mo", 0.3121, 0.4959, 0.0717], ["Se", 0.9785, 0.1616, 0.0078], ["Se", 0.9757, 0.16, 0.1333], ["Mo", 0.4781, 0.829, 0.0718], ["Se", 0.1455, 0.496, 0.0079], ["Se", 0.1449, 0.4986, 0.1322], ["Mo", 0.4772, 0.3279, 0.074], ["Se", 0.1455, 0.9949, 0.0088], ["Se", 0.1443, 0.9952, 0.1353], ["Mo", 0.6446, 0.6616, 0.0731], ["Se", 0.313, 0.3284, 0.0092], ["Se", 0.3081, 0.3283, 0.1358], ["Mo", 0.8104, 0.9939, 0.0707], ["Se", 0.4796, 0.6621, 0.0088], ["Se", 0.4773, 0.6624, 0.1358], ["Mo", 0.6449, 0.162, 0.0723], ["Se", 0.3131, 0.8311, 0.0081], ["Se", 0.3111, 0.828, 0.135], ["Mo", 0.8108, 0.4949, 0.073], ["Se", 0.4782, 0.1633, 0.0097], ["Se", 0.4782, 0.1605, 0.1363], ["Mo", 0.9781, 0.8281, 0.0719], ["Se", 0.6421, 0.4932, 0.0113], ["Se", 0.6449, 0.4959, 0.1373], ["Mo", 0.9774, 0.3285, 0.0709], ["Se", 0.6437, 0.996, 0.0082], ["Se", 0.6457, 0.9947, 0.1346], ["O", 0.7532, 0.7963, 0.3442], ["O", 0.7047, 0.0401, 0.786], ["O", 0.3441, 0.9332, 0.8276], ["O", 0.5269, 0.7384, 0.7961], ["O", 0.1675, 0.2732, 0.7775], ["O", 0.0992, 0.3446, 0.2176], ["O", 0.7608, 0.0686, 0.4347], ["Ho", 0.0834, 0.6975, 0.6848], ["Al", 0.6457, 0.8943, 0.4408], ["O", 0.9568, 0.0814, 0.277], ["Al", 0.0844, 0.2493, 0.2704], ["O", 0.9498, 0.6073, 0.4507], ["Ho", 0.5498, 0.1485, 0.7929], ["Ho", 0.2455, 0.4725, 0.5673], ["Al", 0.9204, 0.6372, 0.2909], ["Ho", 0.0549, 0.1805, 0.639], ["O", 0.5604, 0.5198, 0.3778], ["O", 0.6713, 0.4602, 0.4532], ["O", 0.797, 0.7774, 0.5657], ["O", 0.9091, 0.2466, 0.6], ["Al", 0.3563, 0.5346, 0.6761], ["O", 0.8242, 0.8633, 0.7736], ["Al", 0.0511, 0.9944, 0.4292], ["O", 0.6883, 0.273, 0.7326], ["O", 0.9551, 0.1978, 0.7121], ["O", 0.3143, 0.9341, 0.6327], ["Ho", 0.9562, 0.2383, 0.4989], ["O", 0.1083, 0.5668, 0.3721], ["Ho", 0.7516, 0.4648, 0.6906], ["O", 0.3061, 0.7838, 0.2781], ["O", 0.4633, 0.6645, 0.6326], ["O", 0.7805, 0.0244, 0.5344], ["Al", 0.6704, 0.8761, 0.7708], ["Al", 0.329, 0.9602, 0.567], ["O", 0.7195, 0.8002, 0.464], ["Ho", 0.0856, 0.6491, 0.5274], ["O", 0.2406, 0.2706, 0.2928], ["O", 0.1574, 0.0513, 0.8133], ["O", 0.7959, 0.5624, 0.3424], ["Ho", 0.7755, 0.6688, 0.4119], ["Ho", 0.6905, 0.7553, 0.6507], ["O", 0.3053, 0.5187, 0.4029], ["O", 0.2021, 0.9818, 0.5445], ["O", 0.862, 0.5636, 0.5411], ["O", 0.2835, 0.0447, 0.2707], ["O", 0.9718, 0.838, 0.3985], ["Ho", 0.6174, 0.1177, 0.4836], ["Al", 0.8125, 0.4698, 0.4845], ["Ho", 0.3439, 0.755, 0.7673], ["O", 0.9679, 0.5213, 0.2761], ["Al", 0.7807, 0.0749, 0.5971], ["O", 0.8374, 0.7139, 0.2619], ["Ho", 0.4994, 0.535, 0.7735], ["O", 0.3109, 0.3035, 0.4536], ["O", 0.4373, 0.4383, 0.6844], ["O", 0.1844, 0.8701, 0.7413], ["O", 0.1288, 0.0798, 0.6885], ["O", 0.1093, 0.4748, 0.5], ["O", 0.8786, 0.4727, 0.8343], ["Ho", 0.4635, 0.5044, 0.4558], ["O", 0.073, 0.7912, 0.3124], ["O", 0.0479, 0.3165, 0.4229], ["Ho", 0.1115, 0.759, 0.4015], ["Al", 0.9795, 0.4415, 0.3303], ["Al", 0.2489, 0.8944, 0.2978], ["Ho", 0.2149, 0.2972, 0.3787], ["Ho", 0.106, 0.4116, 0.7363], ["Ho", 0.6317, 0.3488, 0.3757], ["Ho", 0.3479, 0.6913, 0.3511], ["O", 0.3136, 0.9138, 0.3616], ["O", 0.0367, 0.0888, 0.3788], ["Al", 0.7196, 0.4674, 0.8555], ["Al", 0.4825, 0.3955, 0.6253], ["O", 0.9079, 0.671, 0.641], ["Ho", 0.0131, 0.0658, 0.7565], ["Ho", 0.4507, 0.8576, 0.6536], ["Al", 0.8065, 0.6335, 0.5863], ["O", 0.2435, 0.7014, 0.45], ["O", 0.1932, 0.4105, 0.6533], ["O", 0.988, 0.0136, 0.4878], ["Al", 0.3586, 0.0694, 0.3958], ["O", 0.4037, 0.3665, 0.8335], ["O", 0.3098, 0.8001, 0.5475], ["O", 0.391, 0.186, 0.7642], ["O", 0.3786, 0.3663, 0.5711], ["Al", 0.1513, 0.5033, 0.4324], ["O", 0.7731, 0.5355, 0.9157], ["Ho", 0.3174, 0.0666, 0.6945], ["Al", 0.8279, 0.8986, 0.5179], ["O", 0.5078, 0.6968, 0.2982], ["Al", 0.3519, 0.2086, 0.2923], ["Al", 0.2811, 0.2223, 0.7999], ["O", 0.6494, 0.5334, 0.6171], ["O", 0.5223, 0.1511, 0.421], ["Ho", 0.7334, 0.1174, 0.7091], ["O", 0.8398, 0.9931, 0.6355], ["O", 0.526, 0.8959, 0.4816], ["O", 0.2748, 0.6991, 0.6882], ["O", 0.1277, 0.5934, 0.7799], ["O", 0.632, 0.8713, 0.703], ["O", 0.114, 0.2486, 0.5531], ["Al", 0.5941, 0.2009, 0.6082], ["O", 0.4873, 0.2445, 0.6411], ["Al", 0.1778, 0.9099, 0.8064], ["O", 0.8195, 0.3258, 0.3589], ["Ho", 0.9574, 0.9135, 0.312], ["O", 0.3971, 0.6118, 0.5083], ["O", 0.4681, 0.9803, 0.724], ["O", 0.5944, 0.3026, 0.8488], ["Ho", 0.2441, 0.1758, 0.5222], ["Al", 0.8025, 0.6984, 0.7693], ["Al", 0.0031, 0.6238, 0.8027], ["O", 0.6991, 0.5798, 0.8154], ["O", 0.5235, 0.3476, 0.276], ["O", 0.6364, 0.0706, 0.6249], ["O", 0.7136, 0.0086, 0.3081], ["Al", 0.6329, 0.8414, 0.3292], ["O", 0.2138, 0.0118, 0.434], ["O", 0.0752, 0.5382, 0.5935], ["Ho", 0.8757, 0.1654, 0.3658], ["O", 0.9113, 0.6364, 0.7495], ["O", 0.0499, 0.3327, 0.3212], ["O", 0.3861, 0.2103, 0.3581], ["O", 0.6852, 0.6324, 0.7183], ["O", 0.9575, 0.4615, 0.686], ["Al", 0.377, 0.7516, 0.496], ["Ho", 0.6317, 0.5943, 0.2978], ["O", 0.4955, 0.1092, 0.5524], ["O", 0.8026, 0.3124, 0.4934], ["O", 0.5456, 0.829, 0.3856], ["O", 0.7521, 0.3499, 0.618], ["Al", 0.9289, 0.4036, 0.621], ["O", 0.055, 0.7686, 0.8373], ["O", 0.3294, 0.5493, 0.742], ["H", 0.5617, 0.3344, 0.245], ["H", 0.0594, 0.4004, 0.2227], ["H", 0.7856, 0.0304, 0.2825], ["H", 0.2987, 0.75, 0.2438], ["H", 0.912, 0.45, 0.8644], ["H", 0.474, 0.3429, 0.8443], ["H", 0.3422, 0.916, 0.8638], ["H", 0.8295, 0.6318, 0.9164]]}, "structure_after_r2scan": {"lattice_angstrom": [[11.46, 0.0, 0.0], [-5.73, 9.924, 0.0], [0.0, 0.0, 26.163]], "sites_fractional": [["Mo", 0.1225, 0.695, 0.0802], ["Se", 0.7884, 0.3603, 0.0182], ["Se", 0.7896, 0.3601, 0.1456], ["Mo", 0.2893, 0.0277, 0.082], ["Se", 0.9538, 0.6934, 0.0177], ["Se", 0.9577, 0.6939, 0.1448], ["Mo", 0.1222, 0.1935, 0.0816], ["Se", 0.7884, 0.8586, 0.0182], ["Se", 0.7895, 0.8613, 0.1455], ["Mo", 0.2892, 0.5267, 0.0812], ["Se", 0.9554, 0.1931, 0.0178], ["Se", 0.9533, 0.1916, 0.1441], ["Mo", 0.4554, 0.8605, 0.0816], ["Se", 0.1221, 0.5264, 0.0174], ["Se", 0.1228, 0.5301, 0.1431], ["Mo", 0.4567, 0.3606, 0.0816], ["Se", 0.1225, 0.0267, 0.0184], ["Se", 0.1222, 0.0272, 0.1456], ["Mo", 0.6224, 0.6937, 0.0825], ["Se", 0.2897, 0.3598, 0.0179], ["Se", 0.2904, 0.3605, 0.1444], ["Mo", 0.7879, 0.0257, 0.081], ["Se", 0.4568, 0.694, 0.0183], ["Se", 0.4541, 0.6933, 0.1454], ["Mo", 0.6227, 0.1938, 0.0819], ["Se", 0.2904, 0.8627, 0.0177], ["Se", 0.2879, 0.8596, 0.1449], ["Mo", 0.7891, 0.5268, 0.082], ["Se", 0.4563, 0.1939, 0.0183], ["Se", 0.4562, 0.1943, 0.1456], ["Mo", 0.9557, 0.8602, 0.0819], ["Se", 0.6229, 0.528, 0.0187], ["Se", 0.6225, 0.5268, 0.1461], ["Mo", 0.9552, 0.3599, 0.0814], ["Se", 0.6217, 0.0272, 0.018], ["Se", 0.6226, 0.0265, 0.1452], ["O", 0.7648, 0.7939, 0.3449], ["O", 0.7773, 0.0319, 0.7787], ["O", 0.3297, 0.9177, 0.8168], ["O", 0.5456, 0.7271, 0.7904], ["O", 0.1571, 0.263, 0.772], ["O", 0.126, 0.3654, 0.2231], ["O", 0.7592, 0.0565, 0.4319], ["Ho", 0.0962, 0.6794, 0.6782], ["Al", 0.6417, 0.8836, 0.4377], ["O", 0.9813, 0.077, 0.2735], ["Al", 0.0989, 0.2499, 0.2709], ["O", 0.9544, 0.5949, 0.4482], ["Ho", 0.5188, 0.1317, 0.7786], ["Ho", 0.2514, 0.4659, 0.5645], ["Al", 0.9302, 0.6336, 0.2884], ["Ho", 0.0556, 0.1707, 0.6332], ["O", 0.5756, 0.5256, 0.377], ["O", 0.6798, 0.458, 0.4504], ["O", 0.7979, 0.7609, 0.5619], ["O", 0.913, 0.2367, 0.5905], ["Al", 0.3637, 0.5402, 0.674], ["O", 0.8428, 0.8397, 0.7689], ["Al", 0.0544, 0.9884, 0.4324], ["O", 0.6817, 0.254, 0.726], ["O", 0.9592, 0.1991, 0.7012], ["O", 0.3317, 0.911, 0.6314], ["Ho", 0.9591, 0.225, 0.4981], ["O", 0.109, 0.5476, 0.3679], ["Ho", 0.7627, 0.4536, 0.6863], ["O", 0.333, 0.8014, 0.2859], ["O", 0.4838, 0.6666, 0.6306], ["O", 0.7665, 0.0096, 0.5311], ["Al", 0.6949, 0.8579, 0.7656], ["Al", 0.3345, 0.962, 0.5686], ["O", 0.7089, 0.7838, 0.4623], ["Ho", 0.0823, 0.6276, 0.523], ["O", 0.257, 0.2812, 0.2959], ["O", 0.1506, 0.0389, 0.8021], ["O", 0.814, 0.5651, 0.3433], ["Ho", 0.7867, 0.6657, 0.4111], ["Ho", 0.7056, 0.7452, 0.6473], ["O", 0.3107, 0.5074, 0.4011], ["O", 0.2323, 0.0334, 0.5755], ["O", 0.8653, 0.5478, 0.5379], ["O", 0.2969, 0.0507, 0.2738], ["O", 0.9899, 0.8337, 0.401], ["Ho", 0.6235, 0.1107, 0.4822], ["Al", 0.8155, 0.4572, 0.4809], ["Ho", 0.3587, 0.7342, 0.7679], ["O", 0.9681, 0.5107, 0.2739], ["Al", 0.781, 0.0651, 0.5939], ["O", 0.8458, 0.7116, 0.2623], ["Ho", 0.5141, 0.5231, 0.7655], ["O", 0.334, 0.3209, 0.455], ["O", 0.4477, 0.4422, 0.6815], ["O", 0.1836, 0.8641, 0.7266], ["O", 0.1075, 0.065, 0.6856], ["O", 0.1108, 0.4619, 0.4971], ["O", 0.8827, 0.4583, 0.8341], ["Ho", 0.4762, 0.5207, 0.4538], ["O", 0.0834, 0.7855, 0.3093], ["O", 0.0537, 0.3028, 0.4224], ["Ho", 0.1081, 0.7312, 0.3949], ["Al", 0.9747, 0.426, 0.3274], ["Al", 0.2612, 0.9028, 0.3027], ["Ho", 0.2243, 0.2851, 0.3822], ["Ho", 0.1151, 0.4039, 0.73], ["Ho", 0.6356, 0.3467, 0.376], ["Ho", 0.3567, 0.6666, 0.346], ["O", 0.2983, 0.9243, 0.3694], ["O", 0.0424, 0.0788, 0.3793], ["Al", 0.7139, 0.4388, 0.8511], ["Al", 0.4913, 0.3937, 0.6238], ["O", 0.9249, 0.6621, 0.6349], ["Ho", 0.9911, 0.0598, 0.755], ["Ho", 0.4726, 0.8503, 0.6574], ["Al", 0.8149, 0.6215, 0.5831], ["O", 0.2429, 0.6849, 0.4427], ["O", 0.2045, 0.4069, 0.6488], ["O", 0.9751, 0.9989, 0.4878], ["Al", 0.357, 0.0775, 0.4038], ["O", 0.403, 0.346, 0.8195], ["O", 0.2866, 0.8112, 0.5329], ["O", 0.3718, 0.1678, 0.745], ["O", 0.3923, 0.3759, 0.569], ["Al", 0.154, 0.4897, 0.4296], ["O", 0.7376, 0.4831, 0.9151], ["Ho", 0.2826, 0.0493, 0.6753], ["Al", 0.8172, 0.8843, 0.517], ["O", 0.521, 0.6897, 0.2954], ["Al", 0.3628, 0.2131, 0.2958], ["Al", 0.2715, 0.208, 0.786], ["O", 0.6614, 0.5231, 0.6156], ["O", 0.5257, 0.1553, 0.4238], ["Ho", 0.7413, 0.1059, 0.7096], ["O", 0.8499, 0.9836, 0.6264], ["O", 0.5209, 0.8911, 0.4758], ["O", 0.2919, 0.6768, 0.6862], ["O", 0.137, 0.5809, 0.7767], ["O", 0.6592, 0.8645, 0.6989], ["O", 0.1256, 0.2473, 0.5484], ["Al", 0.599, 0.192, 0.6079], ["O", 0.4893, 0.2375, 0.6373], ["Al", 0.1662, 0.8957, 0.7919], ["O", 0.8178, 0.3142, 0.3586], ["Ho", 0.9684, 0.9087, 0.3118], ["O", 0.3952, 0.6171, 0.507], ["O", 0.4946, 0.9484, 0.7317], ["O", 0.5871, 0.2775, 0.8373], ["Ho", 0.2674, 0.1904, 0.5226], ["Al", 0.8192, 0.6775, 0.7661], ["Al", 0.0056, 0.6013, 0.7978], ["O", 0.7071, 0.5577, 0.8104], ["O", 0.5424, 0.3449, 0.2846], ["O", 0.6434, 0.0634, 0.6264], ["O", 0.7307, 0.0038, 0.3074], ["Al", 0.6427, 0.8356, 0.3273], ["O", 0.2262, 0.0446, 0.4481], ["O", 0.0846, 0.5296, 0.5909], ["Ho", 0.883, 0.1582, 0.3665], ["O", 0.9179, 0.607, 0.7424], ["O", 0.0442, 0.3178, 0.3201], ["O", 0.3849, 0.213, 0.3628], ["O", 0.7014, 0.6178, 0.714], ["O", 0.9642, 0.4482, 0.681], ["Al", 0.3701, 0.7521, 0.4907], ["Ho", 0.6459, 0.5916, 0.2977], ["O", 0.5044, 0.0994, 0.5513], ["O", 0.8094, 0.3022, 0.4889], ["O", 0.5445, 0.8141, 0.3819], ["O", 0.7584, 0.3394, 0.6141], ["Al", 0.9344, 0.3913, 0.6162], ["O", 0.0431, 0.7542, 0.8231], ["O", 0.3378, 0.5345, 0.7421], ["H", 0.5839, 0.3279, 0.2554], ["H", 0.0799, 0.415, 0.2296], ["H", 0.8004, 0.0263, 0.281], ["H", 0.3436, 0.786, 0.2504], ["H", 0.9153, 0.432, 0.8634], ["H", 0.4698, 0.3199, 0.8322], ["H", 0.3256, 0.9119, 0.8536], ["H", 0.7906, 0.578, 0.922]]}, "definitions": "The barrier for holes is the channel's valence edge less the insulator's, and that for electrons is the insulator's conduction edge less the channel's. By our own rule, the glass's valence edge passes over one filled level for every 20 anions, which in oxides usually puts it 0.2 to 0.7 eV under the highest, and with nitrogen can put it further. Its conduction edge passes over up to as many empty levels that are spread over fewer than ten atoms.", "run_times": ["r²SCAN and HSE06 on the channel in our DFT code, 2 runs (3 to 12 atoms): 10 to 58 s each on 16 vCPUs (AMD EPYC).", "melt, quench and vibrations of the glass with PET-MAD, 6 runs (110 atoms): 1,949 to 2,790 s each on 4 vCPUs (AMD EPYC).", "r²SCAN relaxation of the glass in our DFT code, 6 runs (110 atoms): 90 to 721 s each on 16 vCPUs (AMD EPYC, Intel Xeon).", "levels of the glass in our DFT code, once with HSE06 and twice with dielectric-dependent PBE0, 6 runs (110 atoms): 188 to 344 s each on 16 vCPUs (AMD EPYC).", "melt and quench of the film with PET-MAD, 16 runs (142 atoms): 1,710 to 2,737 s each on 4 vCPUs (AMD EPYC).", "relaxation of the sheet on the film with PET-MAD and D3, 16 runs (178 atoms): 414 to 959 s each on 4 vCPUs (AMD EPYC).", "r²SCAN+rVV10 relaxation of the stack in our DFT code, 16 runs (178 atoms): 90 to 227 s each on 16 vCPUs (AMD EPYC, Intel Xeon)."]}